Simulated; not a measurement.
{"material": "amorphous Si₃N₄", "defect": "interstitial Fe", "method": "These results are calculated by density functional theory, in the hybrid HSE06 unless a key names another functional. The film is modelled by 6 periodic cells, with no surface, which were chosen from 32 for a low energy, a wide gap and few dangling bonds. First learned NEP potentials quenched them from the melt at about 20 K/ps and a chosen density, with springs against gas molecules, and the learned PET-MAD-S 1.6 annealed those. r²SCAN then aged each by keeping whichever of over 100 local disturbances lowered it, and r²SCAN+rVV10 relaxed it to zero stress. Plain r²SCAN then relaxed its atoms once more. Each site is a random hollow of a cell. The film only relaxes about the defect, and isn't melted or annealed with it, so an impurity that was there during growth may be bonded otherwise. The search can move the defect by a bond or more, and to another place at each charge. Our plane-wave PAW DFT code relaxed each charge at fixed volume and spin, first in r²SCAN (500 eV) from distorted starts and from the neighbouring charges' structures, and then in HSE06 (450 eV) from the best of those, at Γ. Spin–orbit coupling and zero-point motion are left out. Charged cells have Kumagai and Oba's correction, and vertical levels that of Gake et al., both in our own code, with the film's dielectric constants from perturbation theory in r²SCAN, at Γ in one to three of its cells.", "known_error": "In our tests, mostly on vacancies, H and main-group guests in oxides and nitrides, a site's thermodynamic level in HSE06 moved by 0.05 eV in VASP at the same structures (root mean square), by 0.2 in a cell four times as large, and by 0.2 with 60% more starts, which moved a mean of six sites by 0.1. Most hardly moved, and a few by 1 eV or more. Those starts moved HSE06's vertical levels by 0.4 eV, and formation energies in both HSE06 and r²SCAN by 0.2, apart from two sites in Si₃N₄. Where we compared them, HSE06's gaps of such cells lay from about 1.5 eV under measured ones (SiO₂ and AlN) to about 1 over (Nb₂O₅), so whether a level near an edge is in a real film's gap isn't settled.", "check_against_measurements": "We found no measured level of an identified defect in an amorphous nitride. In HSE06, eleven vertical levels in amorphous oxides were 0.9 eV from measured absorption, photoemission and detrapping energies (root mean square), which misses our bar of 0.6, though an absorption also has the attraction that these leave out. The error in a change was 1.2 eV, against 2.1 for predicting none. HSE06's thermodynamic levels in two silicate glasses failed against redox potentials in melts: under 80% of pairs were in order, and changes were worse than predicting none. A melt compensates each charge and these cells don't, and the errors follow the defect's charge, by about 1 eV for each unit.", "definitions": "A level is the Fermi level at which two relaxed charges are equal in energy, whatever barrier lies between them. A vertical level keeps the atoms of its first charge, and has no attraction between electron and hole. Each method's edges are its own highest filled and lowest empty levels of the same cell with nothing added. They can be tail states, and they and the film's own traps can lie on the miscoordinated atoms that a fast quench leaves. U is the level at which a charge gains an electron less that at which it loses one. It is given only at sites where every carrier is on or beside the defect, and the spin on the Fe changes in both steps with no bond between anions made or broken, so its mean needn't be the difference of the mean levels. A carrier counts as spread if under about half of it lies in a sphere of 15 atoms' volume. So small a cell can't hold a shallow, hydrogen-like state. A state with no unpaired electron is spin-restricted. Each method has its own state of each charge, which is the lowest that it found, except that one with a spread carrier has to be 0.7 eV lower to count, and one with a carrier trapped elsewhere 0.5 eV. Charges that weren't tried can be lower, as the film itself can trap further carriers. A bond is any contact within 0.45 Å of the covalent radii's sum that no third atom bridges at over 80°. Formation energies have the Fermi level at the method's own valence edge, and exchange atoms with bcc Fe. They leave out what the glass itself gained, where undoing the defect shows a gain. If the Fe held all the change, its formal valence would be the charge. An atom's spin or share is that in its Voronoi cell.", "charges_tried": ["+3", "+2", "+1", "0"], "charges_left_out_as_too_large_for_the_cell": ["+4"], "site": "3 of 6", "place_angstrom": [0.01, 1.01, 10.01], "the_host_cells_atoms_by_number_of_bonds_in_r2scan": {"N": {"2": 2, "3": 58, "4": 4}, "Si": {"4": 46, "5": 2}}, "structure_before_relaxing_made_from_the_r2scan_host": {"lattice_angstrom": [[10.363, -0.041, -0.136], [-0.044, 10.863, -0.003], [-0.137, -0.004, 10.615]], "positions_angstrom": {"N1": [3.04, 2.51, 8.43], "N2": [-0.09, 9.05, 1.24], "N3": [1.96, 9.87, 6.26], "N4": [-0.07, 11.38, 4.75], "N5": [0.28, 3.41, 8.57], "N6": [6.81, 1.57, 6.49], "N7": [0.49, 6.35, 8.91], "N8": [5.92, 7.85, 3.99], "N9": [4.31, 0.57, 6.84], "N10": [3.05, 3.86, 4.14], "N11": [4.93, 1.54, 4.39], "N12": [10.06, 4.34, 0.41], "N13": [9.51, 6.53, 1.94], "N14": [2.11, 1.58, 4.83], "N15": [7.26, 5.48, 0.38], "N16": [8.99, 7.84, 4.51], "N17": [4.69, 0.67, 9.92], "N18": [4.78, 9.0, 10.05], "N19": [0.64, 0.8, 7.42], "N20": [9.69, 5.72, 6.24], "N21": [2.15, 7.24, 5.91], "N22": [6.83, 2.34, 9.8], "N23": [4.6, 6.34, 0.4], "N24": [0.63, 3.12, 2.92], "N25": [9.13, 1.8, 0.97], "N26": [2.05, 4.66, 6.71], "N27": [8.69, 7.51, 9.84], "N28": [7.23, 5.23, 6.66], "N29": [8.1, 3.93, 2.38], "N30": [4.66, 8.51, 6.81], "N31": [4.69, 3.41, 6.43], "N32": [3.4, 6.92, 8.5], "N33": [0.88, 5.75, 4.14], "N34": [4.54, 5.79, 5.53], "N35": [4.69, 3.61, 0.44], "N36": [1.81, 2.39, 0.62], "N37": [10.05, 8.76, 7.19], "N38": [7.55, 8.2, 1.79], "N39": [2.55, 10.18, 0.77], "N40": [6.65, 3.65, 4.76], "N41": [8.69, -0.62, 2.88], "N42": [6.31, 1.79, 1.8], "N43": [3.6, 1.41, 2.37], "N44": [8.1, 1.71, 3.92], "N45": [7.56, 7.81, 6.54], "N46": [8.73, 0.95, 8.56], "N47": [0.87, 8.62, 3.64], "N48": [9.04, 2.95, 6.47], "N49": [3.75, 7.38, 2.89], "N50": [0.96, 0.48, 2.42], "N51": [7.62, 5.99, 4.08], "N52": [3.59, 9.48, 4.52], "N53": [2.67, 10.45, 8.66], "N54": [5.63, 10.14, 2.57], "N55": [8.56, 5.0, 8.76], "N56": [6.17, 7.05, 8.76], "N57": [2.23, 7.42, 0.35], "N58": [7.39, 10.55, 0.2], "N59": [5.56, 5.2, 2.7], "N60": [2.22, 4.71, 9.71], "N61": [8.18, 10.38, 5.86], "N62": [0.71, 9.08, 9.41], "N63": [2.53, 4.99, 1.76], "N64": [6.62, 9.94, 8.14], "Si65": [9.86, 1.98, 7.73], "Si66": [3.51, 10.14, 10.1], "Si67": [7.54, 6.21, 9.46], "Si68": [3.42, 2.16, 3.93], "Si69": [7.61, 0.29, 7.33], "Si70": [-0.07, 7.1, 3.56], "Si71": [3.61, 1.02, 8.36], "Si72": [1.25, 0.56, 5.87], "Si73": [4.93, 6.43, 3.76], "Si74": [6.28, 8.32, 7.52], "Si75": [5.98, 10.22, 9.72], "Si76": [1.0, 5.84, 5.91], "Si77": [5.22, 0.94, 2.8], "Si78": [3.81, 9.92, 6.21], "Si79": [7.52, 7.58, 3.44], "Si80": [2.05, 8.69, 4.9], "Si81": [8.7, 0.21, 4.36], "Si82": [7.75, 2.52, 5.39], "Si83": [1.98, 3.71, 8.28], "Si84": [2.07, 6.41, 9.5], "Si85": [8.74, 4.54, 7.14], "Si86": [10.15, 4.77, 9.37], "Si87": [2.92, 3.82, 0.46], "Si88": [9.01, 7.86, 0.9], "Si89": [2.27, 0.89, 1.43], "Si90": [0.0, 9.91, 2.71], "Si91": [6.99, 4.6, 3.44], "Si92": [5.61, 5.08, 0.93], "Si93": [0.8, 1.6, 3.7], "Si94": [5.21, 1.77, 6.05], "Si95": [1.71, 4.5, 3.22], "Si96": [7.26, 9.9, 1.81], "Si97": [1.07, 9.98, 7.97], "Si98": [3.63, 7.11, 6.8], "Si99": [0.2, 2.86, 1.2], "Si100": [5.88, 4.57, 6.0], "Si101": [3.42, 4.32, 5.73], "Si102": [7.94, 2.22, 2.23], "Si103": [5.66, 2.2, 0.15], "Si104": [3.22, 6.58, 1.46], "Si105": [8.75, 5.05, 1.27], "Si106": [8.83, 8.81, 6.04], "Si107": [4.71, 7.31, 9.63], "Si108": [1.38, 8.93, 0.37], "Si109": [10.0, 7.84, 8.69], "Si110": [8.15, 6.4, 5.68], "Si111": [8.03, 1.26, 10.16], "Si112": [4.7, 8.87, 3.36], "Fe113": [0.01, 1.01, 10.01]}}, "gap_in_hse06_ev": 4.19, "gap_in_r2scan_ev": 3.3, "levels": [{"charges": "+3/+2", "above_valence_edge_in_hse06_ev": -0.12, "below_conduction_edge_in_hse06_ev": 4.31, "above_valence_edge_in_r2scan_ev": -1.01, "notes_on_hse06": ["Here it lies below the valence edge, so charge +3 is at best metastable.", "Here a carrier lies mainly on the film's atoms beyond the defect's first neighbours at charge +3, in a trap that the film has anyway or that the defect made."]}, {"charges": "+2/+1", "above_valence_edge_in_hse06_ev": 1.95, "below_conduction_edge_in_hse06_ev": 2.23, "above_valence_edge_in_r2scan_ev": 1.06}, {"charges": "+1/0", "above_valence_edge_in_hse06_ev": 2.93, "below_conduction_edge_in_hse06_ev": 1.25, "above_valence_edge_in_r2scan_ev": 2.03}], "vertical_levels": [{"from_charge": "+2", "to_charge": "+1", "above_valence_edge_in_hse06_ev": 2.71, "below_conduction_edge_in_hse06_ev": 1.48}, {"from_charge": "+1", "to_charge": "+2", "above_valence_edge_in_hse06_ev": 0.58, "below_conduction_edge_in_hse06_ev": 3.6}, {"from_charge": "0", "to_charge": "+1", "above_valence_edge_in_hse06_ev": 2.06, "below_conduction_edge_in_hse06_ev": 2.13}], "u_by_charge_in_hse06_ev": {"+1": 0.98}, "states_in_hse06": [{"charge": "+3", "unpaired_electrons": 3, "carriers": "some trapped elsewhere in the film", "formation_energy_in_r2scan_ev": 0.77, "correction_included_in_hse06_ev": 2.43, "bonds_of_the_added_Fe": "N at 2.03, N at 2.04, N at 2.16, N at 2.23, N at 2.30 Å", "atoms_with_most_spin": [{"atom": "Fe113", "spin": 3.59}, {"atom": "N22", "spin": -0.8, "from_the_added_atom_angstrom": 5.0, "bonds": "Si at 1.71, Si at 1.73 Å"}, {"atom": "N1", "spin": 0.12, "from_the_added_atom_angstrom": 2.0, "bonds": "Si at 1.63, Si at 1.65, Fe at 2.03 Å"}], "other_minima": [{"uncorrected_energy_over_this_in_hse06_ev": 0.0, "unpaired_electrons": 5}, {"uncorrected_energy_over_this_in_hse06_ev": 0.69, "unpaired_electrons": 3, "carriers": "on or beside the defect"}, {"uncorrected_energy_over_this_in_hse06_ev": 0.86, "unpaired_electrons": 1, "carriers": "on or beside the defect"}], "unpaired_electrons_tried_in_either_method": [1, 3, 5], "starts": {"HSE06": 4, "r²SCAN": 21}, "largest_force_ev_per_angstrom": 0.012, "relaxed_positions_of_atoms_that_moved_over_0.15_angstrom": {"N22": [6.94, 2.43, 9.99], "N53": [2.62, 10.59, 8.72], "Fe113": [1.46, 1.48, 9.36]}}, {"charge": "+2", "unpaired_electrons": 4, "carriers": "on or beside the defect", "lowest_of_the_charges_tried_at_fermi_levels": "below 1.95 eV", "formation_energy_in_r2scan_ev": -0.24, "correction_included_in_hse06_ev": 1.28, "bonds_of_the_added_Fe": "N at 2.03, N at 2.04, N at 2.16, N at 2.23, N at 2.30 Å", "atoms_with_most_spin": [{"atom": "Fe113", "spin": 3.59}, {"atom": "N1", "spin": 0.12, "from_the_added_atom_angstrom": 2.0, "bonds": "Si at 1.63, Si at 1.65, Fe at 2.03 Å"}], "unpaired_electrons_tried_in_either_method": [0, 2, 4], "starts": {"HSE06": 1, "r²SCAN": 12}, "largest_force_ev_per_angstrom": 0.009, "relaxed_positions_of_atoms_that_moved_over_0.15_angstrom": {"N53": [2.61, 10.58, 8.72], "Fe113": [1.45, 1.48, 9.36]}}, {"charge": "+1", "unpaired_electrons": 3, "carriers": "on or beside the defect", "lowest_of_the_charges_tried_at_fermi_levels": "above 1.95 eV and below 2.93 eV", "formation_energy_in_r2scan_ev": 0.82, "correction_included_in_hse06_ev": 0.43, "bonds_of_the_added_Fe": "N at 1.99, N at 2.12, N at 2.19, N at 2.38 Å", "atoms_with_most_spin": [{"atom": "Fe113", "spin": 3.05}, {"atom": "Si89", "spin": -0.11, "from_the_added_atom_angstrom": 2.5, "bonds": "N at 1.71, N at 1.73, N at 1.78, N at 1.85 Å"}], "unpaired_electrons_tried_in_either_method": [1, 3, 5], "starts": {"HSE06": 1, "r²SCAN": 12}, "largest_force_ev_per_angstrom": 0.034, "relaxed_positions_of_atoms_that_moved_over_0.15_angstrom": {"N39": [2.63, 10.01, 0.9], "N53": [2.61, 10.56, 8.76], "Fe113": [1.55, 1.4, 9.58]}}, {"charge": "0", "unpaired_electrons": 2, "carriers": "on or beside the defect", "lowest_of_the_charges_tried_at_fermi_levels": "above 2.93 eV", "formation_energy_in_r2scan_ev": 2.86, "bonds_of_the_added_Fe": "N at 1.93, N at 2.11, N at 2.19, Si at 2.25 Å", "atoms_with_most_spin": [{"atom": "Fe113", "spin": 2.19}, {"atom": "Si89", "spin": -0.11, "from_the_added_atom_angstrom": 2.3, "bonds": "N at 1.74, N at 1.76, N at 1.83, N at 1.95, Fe at 2.25 Å"}], "unpaired_electrons_tried_in_either_method": [0, 2, 4], "starts": {"HSE06": 1, "r²SCAN": 15}, "largest_force_ev_per_angstrom": 0.039, "relaxed_positions_of_atoms_that_moved_over_0.15_angstrom": {"N36": [1.77, 2.54, 0.65], "N39": [2.7, 9.88, 1.0], "N53": [2.6, 10.57, 8.79], "Si89": [2.29, 0.77, 1.28], "Fe113": [1.72, 1.34, 9.76]}}]}